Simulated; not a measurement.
{"formula": "CoSi", "space_group": "P2_13", "property": "dilute substitutional solute", "of": {"solute": "In"}, "method": {"name": "r²SCAN supercell, relaxed in a fixed cell and corrected for its strain", "program": "dft", "known_error": "In pure non-magnetic metals, plain r²SCAN missed 22 measured heats of solution by 0.13 eV on average and up to 0.5, 32 changes of volume by 0.6 Å³ and up to 3.8, with transition metals' the worst, and 18 bindings with a vacancy by 0.07 eV and up to 0.2, and all three heats at saturation were 0.3 to 0.7 eV too high; no compound was checked."}, "notes": ["One atom of In took the place of one of Si or Co in a supercell of 72 atoms that repeats every 9.8 Å, and the atoms were relaxed in the fixed cell. Each of two unlike sites was calculated.", "No site between the atoms was calculated. Each relaxation kept its starting symmetry, so a lower form with less would have been missed. Zero-point motion and the entropy of vibrations are left out."], "caution": "Some of these results are doubtful; see the notes after them.", "structure": {"cell": {"a": 4.383}, "sites": [["Co", "4a", 0.1043, 0.1043, 0.1043], ["Si", "4a", 0.4064, 0.4064, 0.4064]], "relaxed_in": "r²SCAN", "starting_structure": "a measured one from the Crystallography Open Database"}, "values": {"replaces": "Si", "heat_of_solution_from_its_element_eV": 1.86, "chemical_potential_of_the_replaced_atom_for_that_heat_from_its_element_eV": -0.96, "heat_of_solution_at_saturation_eV": 1.87, "change_of_volume_Å3_per_solute_atom": 9.9}, "ground_state": {"method": "r²SCAN", "program": "dft", "energy_above_hull_meV_per_atom": 0, "magnetic_order": "none"}, "notes_on_the_results": {"notes": ["Its heat of solution on Si is 1.86 eV, counted from tetragonal In (space group I4/mmm). That is for the growth of the host that favours the solute most, with a chemical potential, counted from the element at 0 K, of −0.96 eV for Si, in equilibrium with elemental Co. It would be 4.22 eV on Co, in the growth that favours each. At saturation the heat on Si is 1.87 eV, with chemical potentials, counted from the elements at 0 K, of −0.01 eV for In and −0.96 eV for Si, in equilibrium with solid CoIn₃ from the Materials Project and solid Co₃Si (structure by analogy). The higher that is, the less dissolves.", "Relaxing moves the nearest atoms: 7 Co by 0.13 Å outwards on average; 6 Si by 0.03 Å outwards on average. By the cell's stress and the host's bulk modulus, each atom of In would swell the crystal by 9.9 Å³, or 94% of a mean atom's volume. For the fixed cell's strain, 0.07 eV has been taken off its energy there. For so large a misfit, larger cells changed the heats by up to 0.2 eV in our tests. No moment was put on the solute.", "The remaining notes are on the crystal's structure and ground state.", "Learned potentials relaxed some other structures of this formula and put them higher, and DFT didn't calculate them, so one may still be lower."]}, "run_times": {"this_property": ["Choice of a supercell: 2 s on 16 vCPUs (AMD EPYC).", "r²SCAN single point, 3 runs (8 atoms, 1,944 k-points): 4 s each on one H100 GPU, summing to 11 s.", "r²SCAN single point, 4 runs (72 atoms): from 2.0 min (3×3×3 k-mesh, spin-polarised) to 6.6 min (6×6×6 k-mesh) on 16 vCPUs (AMD EPYC), summing to 18 min.", "r²SCAN relaxation in a fixed cell, 4 runs (72 atoms, 3×3×3 k-mesh): from 89 s (4 steps) to 1.8 min (6 steps) on 16 vCPUs (AMD EPYC), summing to 6.5 min.", "Together these used 6.6 vCPU-hours and 11 s of an H100.", "Its runs, timed or not, include those on the perfect crystal, but not any shared ones behind its elements' energies and its competing phases."]}}